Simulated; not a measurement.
{"formula": "LaCu4Ga8", "space_group": "I4/mmm", "property": "orbital make-up of the electronic states", "method": {"name": "r²SCAN, with Löwdin's projections of the states", "program": "our DFT code", "known_error": "In our tests on 61 crystals, our DFT code and VASP agreed within 0.05 eV on a centre and 1 point on a share nine times in ten, but another choice of orbitals often changes a share by 10 to 60% of itself, and typically moves a centre by 0.1 eV, or by 0.3 for an early metal's d and 0.7 for a metal's p."}, "notes": ["Our DFT code projects the states on free atoms' orbitals, made orthogonal by Löwdin's method, and our own script averages over energy, so counts and shares are approximate.", "A shell's centre is the mean energy of the middle 80% of its filled states, over all its element's atoms, and its marks are the means around their 10% and 90% points. Its count includes its share of the bonds, so a formally empty shell has one too.", "Energies are from the Fermi level, and states are counted down to −12 eV, or −17 for La 5d, Ga 4s and Ga 4p. A shell may have gaps between its marks, so its centre is a mean and needn't be a level. Weight in a distant band can pull a mark far out, and the centre too.", "Densities of states are of both spins, and are converged to about 5%, except beside narrow peaks and in dips. Those at the Fermi level are averaged over about 0.1 eV, so beside a steep edge they take in its tail.", "The rest of the states lies in shells that aren't named, such as most elements' outer s, or in no orbital, as between the atoms. Most metals' empty p shells aren't projected on, so their neighbours' counts and shares take in part of that weight.", "The d shell of La is wide enough to take in part of the neighbours' states, so its weight in the filled states and at the Fermi level can be too high.", "The f shell of La is empty in the free atom, so its count is mixed in from other states, and its weight in the filled states and at the Fermi level depends much on the projection."], "structure": {"cell": {"a": 8.852, "c": 5.23}, "sites": [["La", "2a", 0, 0, 0], ["Cu", "8f", 0.25, 0.25, 0.25], ["Ga", "8i", 0.3492, 0, 0], ["Ga", "8j", 0.2774, 0.5, 0]], "relaxed_in": "r²SCAN", "starting_structure": "a calculated one, made by putting other elements into a structure from the Materials Project or the Crystallography Open Database and relaxing it with the learned potential PET-OMat"}, "values": {"filled_shells": {"La 5d": {"electrons_per_atom": 2.5, "centre_eV": -3.08, "lower_mark_eV": -7.7, "upper_mark_eV": -0.6}, "La 4f": {"electrons_per_atom": 0.2, "centre_eV": -1.68, "lower_mark_eV": -5.2, "upper_mark_eV": -0.1}, "Cu 3d": {"electrons_per_atom": 9.7, "centre_eV": -3.79, "lower_mark_eV": -4.9, "upper_mark_eV": -2.7}, "Ga 4s": {"electrons_per_atom": 1.1, "centre_eV": -6.63, "lower_mark_eV": -10.5, "upper_mark_eV": -1.5}, "Ga 4p": {"electrons_per_atom": 2.2, "centre_eV": -4.29, "lower_mark_eV": -9.1, "upper_mark_eV": -1.0}}, "states_at_the_fermi_level_per_eV_per_atom": 0.31, "mean_states_per_eV_per_atom_in_ranges_from_the_fermi_level": {"−1.5 to 0 eV": 0.28, "−0.3 to 0 eV": 0.29, "0 to 0.3 eV": 0.27, "0 to 1.5 eV": 0.36}, "shares_at_the_fermi_level_percent": {"Ga 4p": 43, "Ga 4s": 22, "La 5d": 11, "Cu 3d": 11, "La 4f": 4, "the rest": 9}, "states_at_the_fermi_level_per_eV_per_atom_of_its_element": {"La 5d": 0.46, "La 4f": 0.17, "Cu 3d": 0.1, "Ga 4s": 0.11, "Ga 4p": 0.21}}, "ground_state": {"method": "r²SCAN", "program": "our DFT code", "energy_above_hull_meV_per_atom": 77, "magnetic_order": "none"}, "notes_on_the_results": {"notes": ["Within 1.5 eV of the Fermi level the density of states, per eV and atom and averaged over about 0.1 eV, is highest (0.49) at +1.25 eV. Within 1.5 eV of the Fermi level it is lowest (0.25) at −0.35 eV."]}, "run_times": {"this_property": ["Our DFT code, r²SCAN single point with density of states (13 atoms, 8×8×8 k-mesh, 15×15×15 k-mesh for the density of states): 44 s on 16 vCPUs (AMD EPYC)."]}}